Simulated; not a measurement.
{"material": "amorphous Si₆₀Mg₄₀ oxide", "nominal_atomic_percent": {"Mg": 15.38, "O": 61.54, "Si": 23.08}, "how_its_cells_were_made": "The learned potential PET-MAD-S 1.6 cooled 6 melts of about 100 atoms (starting temperature 3600 to 4300 K) at 80 to 94 K/ps, with its pressure corrected to DFT's, to 45% of their starting temperature, and then to 300 K in a few ps. VASP, in r²SCAN+rVV10 without spin, then relaxed each glass's atoms and volume at 0 K. Springs kept the hot anions from pairing. So fast a quench leaves more disorder than a real glass has, and the composition may really crystallise or unmix.", "cell": "Number 6 of 6. One cell's values scatter about the glass's.", "atoms_in_the_cell": {"Mg": 15, "O": 61, "Si": 23}, "structure": {"method": "A learned potential's quench, last relaxed in r²SCAN+rVV10 by our DFT code.", "cubic_cell_side_angstrom": 10.844, "positions_angstrom": {"Mg": [[3.92, 3.61, 8.59], [9.62, 2.99, 2.43], [8.28, 6.6, 6.4], [8.78, 8.83, 8.48], [8.82, 1.56, 8.6], [0.72, 0.13, 3.64], [3.55, 10.53, 5.58], [2.15, 8.66, 8.0], [10.68, 6.22, 3.92], [5.14, 5.25, 6.37], [1.01, 5.14, 1.36], [1.56, 7.96, 2.5], [0.67, 0.87, 6.56], [7.04, 3.06, 10.78], [2.42, 4.75, 6.1]], "O": [[1.48, 10.57, 8.05], [8.61, 4.08, 3.71], [2.31, 4.59, 8.0], [8.02, 2.25, 1.6], [7.14, 1.17, 7.54], [2.87, 8.8, 6.17], [6.77, 5.37, 5.44], [1.34, 7.03, 8.64], [8.8, 9.21, 3.83], [10.63, 4.93, 7.96], [5.52, 8.39, 1.73], [7.17, 9.12, 9.36], [5.04, 10.14, 8.13], [10.75, 6.81, 1.97], [6.55, 7.72, 4.02], [1.49, 7.28, 4.39], [8.48, 6.71, 8.33], [4.91, 6.04, 2.52], [2.47, 6.61, 1.55], [7.28, 10.42, 1.34], [4.74, 1.93, 8.51], [10.61, 10.47, 5.32], [3.16, 4.2, 1.61], [10.12, 2.27, 7.14], [2.47, 3.51, 4.39], [0.6, 9.61, 2.24], [0.19, 2.03, 3.81], [8.05, 0.29, 5.24], [8.75, 8.81, 6.49], [8.2, 7.35, 2.05], [0.45, 4.58, 3.16], [2.71, 10.75, 3.72], [0.96, 4.69, 10.17], [8.99, 6.78, 4.58], [0.4, 1.84, 9.51], [5.09, 5.27, 8.31], [4.8, 7.81, 9.17], [4.23, 5.76, 10.7], [0.92, 10.26, 10.58], [3.94, 8.11, 3.87], [5.03, 10.8, 2.45], [6.72, 6.21, 10.2], [7.78, 1.28, 10.17], [0.49, 4.09, 5.66], [3.55, 6.26, 5.74], [6.99, 2.73, 5.34], [2.65, 2.81, 10.33], [9.24, 6.09, 10.79], [8.1, 4.11, 9.46], [4.37, 1.86, 4.04], [0.3, 3.09, 1.05], [5.06, 10.03, 10.7], [9.82, 10.64, 8.73], [3.16, 1.61, 1.68], [5.39, 0.66, 6.07], [2.54, 1.38, 5.97], [8.81, 4.44, 6.31], [4.12, 3.55, 6.25], [9.72, 0.36, 1.08], [5.17, 3.01, 0.34], [9.8, 8.64, 0.32]], "Si": [[1.15, 5.45, 8.7], [10.65, 9.91, 0.88], [0.46, 0.18, 9.23], [3.78, 0.81, 2.93], [9.47, 7.21, 1.06], [5.75, 9.94, 1.31], [10.19, 3.85, 6.85], [5.25, 6.27, 9.55], [5.62, 9.23, 9.38], [3.48, 2.49, 5.24], [9.1, 9.86, 5.31], [3.77, 5.71, 1.4], [5.5, 0.8, 7.79], [1.01, 3.02, 10.48], [3.68, 2.86, 0.78], [5.25, 7.54, 3.06], [2.93, 7.58, 5.08], [8.13, 7.75, 3.62], [7.76, 4.16, 5.03], [6.96, 1.24, 5.87], [8.16, 0.84, 0.83], [8.16, 5.71, 9.58], [0.86, 3.43, 4.16]]}}, "density": {"method": "The volume that VASP's r²SCAN+rVV10 gave after the learned potential's quench.", "known_error": "It was 4% from the measured density (root mean square) in 45 oxide glasses and dense films.", "g_per_cm3": 2.59}, "thermal_conductivity": {"method": "Calculated by the harmonic theory of Allen and Feldman, in r²SCAN+rVV10 without spin, by our plane-wave PAW DFT code. That relaxed the cell's atoms again at its volume, to 0.003 eV/Å, and found its force constants by perturbation theory, at 500 eV and Γ. They were interpolated to 4×4×4 wavevectors, with the long-ranged forces of the Born charges. A mode's diffusivity sums its couplings to the others by the heat flux, and we gave that sum's delta function a Gaussian's standard deviation of 1.4 meV, which is four spacings of the lower half of the modes. The modes have Bose–Einstein statistics, and the structure is frozen at every temperature. Anharmonicity, the long free paths of sound waves, any electrons' heat and a film's interfaces are left out.", "known_error": "It usually reads low, and it failed its check on films. For about 55 bulk oxide glasses at room temperature, it gave a median 0.8 of the measured value, and 0.65 to 1.1 for eight in ten. About a quarter of those were measured as diffusivities, which we multiplied by our own heat capacities. For 19 oxide and nitride films the median was 0.8 too, but that range was 0.5 to 1.6, and it predicted the changes between one laboratory's films no better than assuming none. In–Zn and In–Ga–Zn oxides read 0.45 to 0.75, and no oxide of Hf or Zr could be checked. Other temperatures are nearly unchecked, and the cold values can be much lower still, as Si₃N₄'s was at 100 K.", "at_300_k_w_per_m_k": 1.06, "along_x_y_and_z_at_300_k_w_per_m_k": [0.965, 1.16, 1.05], "by_temperature_w_per_m_k": {"100 K": 0.521, "150 K": 0.738, "200 K": 0.885, "250 K": 0.986, "300 K": 1.06, "400 K": 1.16, "500 K": 1.21, "600 K": 1.25}}, "dielectric_response": {"method": "Perturbation theory in r²SCAN+rVV10 by our DFT code, on a shifted 2×2×2 mesh, with the ions' part from the harmonic modes at Γ. One soft mode can dominate that part in a cell.", "known_error": "These weren't themselves checked against measurements. In 356 oxide cells both constants were a median 2% above those of a method in VASP, whose static constant erred by about 25% against measured oxides. That one was 1.6 to 1.8 times too high for five of nine films with much La or Zr, and only 0.4 to 0.6 of the four highest measured constants, those of Nb₂O₅, SrTa₂O₆, LaLuO₃ and a bismuth borate.", "electronic_dielectric_constant": 2.43, "static_dielectric_constant": 7.94, "mean_born_charges_e": {"Mg": 2.03, "O": -1.66, "Si": 3.08}}, "run_times": ["r²SCAN+rVV10 relaxation, perturbation theory with a field and Allen–Feldman sums in our DFT code (99 atoms): 447 s on 16 vCPUs (AMD EPYC)."]}